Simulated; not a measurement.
{"step": "COOH* → CO* + OH*", "face": "η₂-CuAl(001)", "about": "Part of a network of reactions for the thermal atomic layer deposition of CuAl on itself. The slab was cut from the crystal at rev-vdW-DF2's lattice (a = 12.064, b = 4.085, c = 6.914 Å), and is 11.3 Å thick, with its lowest 70% of atoms held and Al and Cu outermost. That cell is monoclinic, with β = 124.9°. In rev-vdW-DF2 it had the lowest surface energy of 43 endings of 6 low-index faces that aren't polar, each in its smallest cell, at chemical potentials midway between those of the film's equilibria with its two neighbouring solids. In rev-vdW-DF2's tests of this slab with Cl, CO and an adatom, a finer k-mesh than the energies' moved an energy of adsorption by up to 0.02 eV (1.6%), a wider cell (where the site was the same) by 0.01 eV (1.1%), and more held layers by 0.05 eV (3.6%), where the percentages are of those energies' mean size. The film is taken to be this form of the crystal, though it may grow in another, or be amorphous.", "method": "Plane-wave PAW DFT in our DFT code. rev-vdW-DF2 made the structures and vibrations, from starts that learned potentials proposed, and r²SCAN+rVV10, optB88-vdW and RPBE are single points on those structures. optB88-vdW is close kin to rev-vdW-DF2, so their agreement shows little, and RPBE has no dispersion, so it binds large fragments too weakly. A star marks what is adsorbed. Each fragment is alone in its cell on a clean face, where a film that grows is crowded and rough. Energies are electronic, with no zero-point energy unless they say so. The slab is Al60Cu55, with its lowest 80 atoms held, in a cell of 1.23 nm² by 27.5 Å, with a dipole correction. Its k-mesh is 2×2 shifted for structures and 3×3 shifted for energies, which are extrapolated from a Gaussian smearing of 0.2 eV. Each energy had a search for lower electronic states. rev-vdW-DF2's also tested for a magnet, and the other methods have spin only where it found one. Wavenumbers are with the slab held still, so by the reduced mass the stretch of a bond to one of its atoms is too low, by up to about half where that atom is much the lighter. Reactants and products are each at their lowest found, and apart, from runs that aren't among those timed here. Atoms count as bonded within 1.22 times the sum of their covalent radii plus 0.1 Å, and hollows of different stacking aren't told apart.", "search": "The learned potential PET-MAD began 18 scans and 40 guesses with the bonds half made, and refined the lowest, which it also tried at 24 other places. Another learned potential climbed from 32 copies of the lowest tops. DFT tried 3 of the lowest paths, and a lower one may exist. Moves between sites and conformers are taken to be faster than the step. One calculator jumped between all these structures, which is the likely cause of any warning on its trajectory's energy.", "known_errors": ["Against 15 barriers of small molecules on Ru, Rh, Ir and NiAl, derived from measurements (three are those of functionals that match molecular beams, one of them RPBE), the mean absolute error was 0.41 eV (46% of the mean size) in rev-vdW-DF2, 0.50 (55%) in r²SCAN+rVV10, 0.35 (39%) in optB88-vdW and 0.16 (18%) in RPBE. On average rev-vdW-DF2 put the 7 from the gas 0.56 eV (77%) too low, the 5 splittings on the surface 0.29 eV (31%) too low and the 3 recombinations 0.28 eV (22%) too high. In rev-vdW-DF2, 29 differences between them of over 0.2 eV (0.87 on average) were 58% off, and 86% had the right sign. So rev-vdW-DF2 missed our pass mark (0.2 eV and 25%, with differences under 50% off and 85% right in sign). RPBE met it. Trends between faces are barely tested. No measured case had a halogen, a precursor or a large ligand, or was on Mo or a silicide.", "A random 162 steps were searched again on PET-MAD alone, about three times as hard and from another seed. In rev-vdW-DF2 its top was over 0.1 eV lower (about 14% of a typical barrier) in 24, and that much higher in 11. Only 10 of the lower ones were converged saddles that lead to the products, and those were at most 0.5 eV lower.", "As a test of the program alone, VASP made r²SCAN+rVV10 single points on the same structures for 1099 steps of smaller fragments without spin. Its barriers differed from our DFT code's by a mean 0.004 eV (0.6% of their mean size), and by at most 0.03."], "outcome": "The top is a saddle that was converged on DFT's forces, with a negative curvature along its mode. DFT relaxations from its two sides gave the structures before and after it. Those could stop at 0.05 eV/Å, so either may be a shelf and no true minimum.", "top_above_the_reactants_eV": {"rev-vdW-DF2": 0.64, "r²SCAN+rVV10": 0.7, "optB88-vdW": 0.58, "RPBE": 0.79, "range": "0.21 eV, 31% of their mean size (0.12 eV without RPBE)"}, "reaction_energy_eV": {"rev-vdW-DF2": -0.19, "r²SCAN+rVV10": -0.1, "optB88-vdW": -0.29, "RPBE": -0.25, "range": "0.19 eV, 92% of their mean size (0.19 eV without RPBE)", "signs": "agree"}, "rates": {"about": "By transition-state theory, at kT/h over the highest in free energy of the top and the two sides, with no tunnelling, diffusion or count of equivalent paths. Where two fragments meet, a constant is per site, and is to be multiplied by both coverages. The adsorbate's atoms vibrate harmonically on a rigid slab, with imaginary modes and those under 50 cm⁻¹ raised to that, which understates the entropy of what is loosely bound.", "°C": [200, 300, 400], "forward": {"rev-vdW-DF2_zero_point_change_to_the_top_eV": -0.1, "rev-vdW-DF2_prefactor_over_the_top_at_300_°C_per_s": "9.6e+12", "log10_rate_constant_per_s": {"rev-vdW-DF2": [7.2, 8.3, 9.0], "r²SCAN+rVV10": [6.5, 7.7, 8.6], "optB88-vdW": [7.8, 8.7, 9.5], "RPBE": [5.5, 6.9, 7.9], "range": [2.3, 1.8, 1.6], "range_without_RPBE": [1.3, 1.0, 0.9]}}, "backward": {"rev-vdW-DF2_zero_point_change_to_the_top_eV": -0.01, "rev-vdW-DF2_prefactor_over_the_top_at_300_°C_per_s": "6.8e+11", "log10_rate_constant_per_s": {"rev-vdW-DF2": [3.2, 4.7, 5.7], "r²SCAN+rVV10": [3.5, 4.9, 6.0], "optB88-vdW": [2.7, 4.3, 5.4], "RPBE": [0.9, 2.8, 4.1], "range": [2.6, 2.1, 1.9], "range_without_RPBE": [0.8, 0.6, 0.6]}}}, "in_rev-vdW-DF2": {"apart": {"COOH*": "O to 1 Al; C to 1 Al", "CO*": "C to 1 Al", "OH*": "O to 2 Al"}, "along_the_path": {"before": {"eV_against_the_top_on_the_structures_mesh": -0.62, "parting_C2–O3_Å": 1.33, "bonded": "O to 1 Al; C to 1 Al"}, "top": {"eV_against_the_top_on_the_structures_mesh": 0.0, "parting_C2–O3_Å": 1.84, "bonded": "O to 1 Al (×2); C to 1 Al"}, "after": {"eV_against_the_top_on_the_structures_mesh": -0.64, "parting_C2–O3_Å": 2.83, "bonded": "C to 1 Al; O to 1 Al"}}, "at_the_top": {"bonds_to_the_slab_Å": {"O1–Al(s)": [2.12], "C2–Al(s)": [2.02], "O3–Al(s)": [1.88]}, "own_bonds_Å": {"O1–C2": 1.23, "O3–H4": 0.98}, "bader_charge_e": -1.42, "bader_charges_e": {"O1": -1.29, "C2": 0.51, "O3": -1.2, "H4": 0.56}, "work_function_eV": {"clean": 4.09, "with_it": 4.03}, "largest_move_of_a_slab_atom_Å": 0.4, "wavenumbers_cm-1": "192i 93 143 186 272 315 389 465 598 868 1493 3630", "structure_Å": "O1 0.00 0.00 1.84; C2 0.42 -1.06 1.38; O3 2.20 -1.26 1.78; H4 2.37 -0.59 2.48; Al(s) -0.30 1.11 0.07; Al(s) -0.13 -2.53 0.13; Al(s) 3.06 -0.95 0.14"}}, "run_times": ["a search for a fragment's poses with the learned potential PET-MAD (119 atoms): 600 s on 16 vCPUs (Intel Xeon).", "a search for a step's saddles with the learned potential PET-MAD (119 atoms): 1,188 s on 16 vCPUs (Intel Xeon).", "rev-vdW-DF2 search for a saddle and its ends in our DFT code, with the learned potential PET-MAD choosing the steps, 2 runs (119 atoms): 800 to 1,246 s each on 16 vCPUs (Intel Xeon).", "rev-vdW-DF2 relaxation of a slab in our DFT code (115 atoms): 109 s on 16 vCPUs (Intel Xeon).", "rev-vdW-DF2 single point on a slab in our DFT code, with a search for lower electronic states, 3 runs (115 to 119 atoms): 61 to 696 s each on 16 vCPUs (Intel Xeon).", "r²SCAN+rVV10 single point on a slab in our DFT code, with a search for lower electronic states, 2 runs (115 to 119 atoms): 171 to 186 s each on 16 vCPUs (AMD EPYC).", "optB88-vdW single point on a slab in our DFT code, with a search for lower electronic states, 2 runs (115 to 119 atoms): 92 to 266 s each on 16 vCPUs (Intel Xeon).", "RPBE single point on a slab in our DFT code, with a search for lower electronic states, 2 runs (115 to 119 atoms): 43 to 123 s each on 16 vCPUs (AMD EPYC, Intel Xeon).", "searches for saddles and their ends with a learned potential, and not DFT (119 atoms): 14 s on one shared H100.", "rev-vdW-DF2 force constants of an adsorbate by finite differences in our DFT code (119 atoms): 1,026 s on 16 vCPUs (Intel Xeon)."]}